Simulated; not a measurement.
{"fragment": "Br", "formula": "Br", "face": "Mo(321)", "about": "Part of a network of reactions for the thermal atomic layer deposition of Mo on itself. The slab was cut from the crystal at rev-vdW-DF2's lattice (a = 3.149 Å), and is 8.2 Å thick, with its lowest 45% of atoms held. It has narrow (110) terraces, between close-packed steps. In rev-vdW-DF2's tests of this slab with Cl, CO and an adatom, a finer k-mesh than the energies' moved an energy of adsorption by up to 0.02 eV (0.9%), a wider cell (where the site was the same) by 0.010 eV (0.5%), and more held layers by 0.007 eV (0.4%), where the percentages are of those energies' mean size.", "method": "Plane-wave PAW DFT. rev-vdW-DF2 made the structures and vibrations, from starts that learned potentials proposed, and r²SCAN+rVV10, optB88-vdW and RPBE are single points on those structures. optB88-vdW is close kin to rev-vdW-DF2, so their agreement shows little, and RPBE has no dispersion, so it binds large fragments too weakly. A star marks what is adsorbed. Each fragment is alone in its cell on a clean face, where a film that grows is crowded and rough. Energies are electronic, with no zero-point energy unless they say so. The slab is Mo66, with its lowest 30 atoms held, in a cell of 1.11 nm² by 22.5 Å, with a dipole correction. Its k-mesh is 2×2 shifted for structures and 3×3 for energies, which are extrapolated from a Gaussian smearing of 0.2 eV. Each energy had a search for lower electronic states. rev-vdW-DF2's also tested for a magnet, and the other methods have spin only where it found one. Free molecules and solids were relaxed in rev-vdW-DF2 too, in cells and meshes of their own, and each method has one cutoff for them and the slab. Atoms count as bonded within 1.22 times the sum of their covalent radii plus 0.1 Å, and hollows of different stacking aren't told apart. Wavenumbers are with the slab held still, so by the reduced mass the stretch of a bond to one of its atoms is too low, by up to about half where that atom is much the lighter.", "search": "The learned potential PET-MAD relaxed 32 starts, which were made by docking it at random sites. Another learned potential relaxed 48 more starts. DFT relaxed 4 of the proposed structures.", "known_errors": ["Against 9 binding energies of H, O and small molecules on Ru, Rh and Ir, derived from measurements, the mean absolute error was 0.33 eV (29% of the mean size) in rev-vdW-DF2, 0.49 (43%) in r²SCAN+rVV10, 0.33 (29%) in optB88-vdW and 0.29 (25%) in RPBE. In rev-vdW-DF2, all of them were too strong. RPBE's error is mostly that of NH₃ and two alkanes, which it binds too weakly or not at all. In rev-vdW-DF2, 7 differences between them of over 0.2 eV (0.61 on average) were 25% off, and 100% had the right sign. So rev-vdW-DF2 missed our pass mark (0.2 eV and 25%, with differences under 50% off and 85% right in sign). Trends between faces are barely tested. No measured case had a halogen, a precursor or a large ligand, or was on Mo or a compound.", "A random 75 early fragments were searched again, about three times as hard and from another seed. In rev-vdW-DF2 that found a state over 0.1 eV lower (3% of a mean formation energy) in 6 of them, by at most 0.8 eV. The larger ones among them had had about 50 to 65 starts on PET-MAD, where later ones have 112."], "adsorption_energy_eV": {"reaction": "Br(g) → Br*", "unpaired_electrons_in_the_gas": 1, "rev-vdW-DF2": -4.24, "r²SCAN+rVV10": -4.47, "optB88-vdW": -4.24, "RPBE": -3.8, "range": "0.67 eV, 16% of their mean size (0.23 eV without RPBE)", "signs": "agree"}, "formation_energy_eV": {"reaction": "HBr(g) → Br* + 0.5 H2(g)", "rev-vdW-DF2": -2.56, "r²SCAN+rVV10": -2.78, "optB88-vdW": -2.61, "RPBE": -2.2, "range": "0.58 eV, 23% of their mean size (0.22 eV without RPBE)", "signs": "agree"}, "desorption": {"about": "Whole, by detailed balance with an ideal gas, assuming that every collision sticks with no barrier, on 15 sites a nm². It may react sooner. The adsorbate's atoms vibrate harmonically on a rigid slab, with imaginary modes and those under 50 cm⁻¹ raised to that, which understates the entropy of what is loosely bound.", "°C": [200, 300, 400], "rev-vdW-DF2_zero_point_change_on_adsorbing_eV": 0.02, "free_energy_of_adsorption_at_10_Pa_eV": {"rev-vdW-DF2": [-3.25, -3.04, -2.84], "r²SCAN+rVV10": [-3.47, -3.27, -3.06], "optB88-vdW": [-3.24, -3.04, -2.83], "RPBE": [-2.8, -2.59, -2.39]}, "log10_rate_constant_per_s": {"rev-vdW-DF2": [-30.6, -22.8, -17.4], "r²SCAN+rVV10": [-33.1, -24.8, -19.1], "optB88-vdW": [-30.6, -22.8, -17.3], "RPBE": [-25.9, -18.9, -14.0], "range": [7.2, 5.9, 5.1], "range_without_RPBE": [2.5, 2.0, 1.8]}}, "in_rev-vdW-DF2": {"bonded": "Br to 2 Mo", "bonds_to_the_slab_Å": {"Br1–Mo(s)": [2.6, 2.61]}, "bader_charge_e": -0.52, "work_function_eV": {"clean": 4.45, "with_it": 4.59}, "d_band_centre_of_the_bonded_atoms_when_clean_eV": -0.15, "largest_move_of_a_slab_atom_Å": 0.1, "wavenumbers_cm-1": "37 94 172", "poses_and_their_eV_above_it_on_the_structures_mesh": [["Br to 2 Mo", 0.0], ["Br to 3 Mo", 0.13], ["Br to 3 Mo", 0.31], ["Br to 3 Mo", 0.45]], "structure_Å": "Br1 0.00 0.00 2.25; Mo(s) -1.17 0.83 0.08; Mo(s) 0.87 -1.13 0.06"}, "run_times": ["a search for a fragment's poses with the learned potential PET-MAD (67 atoms): 29 s on 16 vCPUs (AMD EPYC).", "relaxations with a learned potential, and not DFT (67 atoms): 4 s on one shared H100.", "rev-vdW-DF2 relaxation of a slab, 5 runs (66 to 67 atoms): 29 to 62 s each on 16 vCPUs (AMD EPYC).", "rev-vdW-DF2 single point on a slab, with a search for lower electronic states, 3 runs (66 to 67 atoms): 15 to 253 s each on 16 vCPUs (AMD EPYC).", "r²SCAN+rVV10 single point on a slab, with a search for lower electronic states, 2 runs (66 to 67 atoms): 97 to 109 s each on 16 vCPUs (AMD EPYC).", "optB88-vdW single point on a slab, with a search for lower electronic states, 2 runs (66 to 67 atoms): 31 to 40 s each on 16 vCPUs (AMD EPYC).", "RPBE single point on a slab, with a search for lower electronic states, 2 runs (66 to 67 atoms): 29 to 30 s each on 16 vCPUs (AMD EPYC).", "rev-vdW-DF2 force constants of an adsorbate by finite differences in the DFT code (67 atoms): 84 s on 16 vCPUs (AMD EPYC)."]}